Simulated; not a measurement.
{"formula": "Mn2GeTe2F2", "space_group": "P-4m2", "property": "band gap", "method": {"name": "HSE06, without phonons or spin–orbit coupling", "program": "dft", "known_error": "We have no test on such magnets, and in our tests on 44 magnetic insulators of 3d metals HSE06 missed the measured gap by 0.7 eV on average."}, "notes": ["Whether the gap is direct is judged in the zone of the magnetic cell, which is 4 times as large as the crystal's primitive cell and folds its bands.", "HSE06 can hold up moments and open a false gap in a compound that is really a metal, as many with one d electron or a mixed valence are.", "HSE06 with spin–orbit coupling isn't set up here for magnets.", "Spin–orbit coupling, which is left out, may change this gap.", "The remaining notes are on the crystal's structure and ground state.", "r²SCAN can choose the wrong magnetic order, or give one to a crystal that really has none."], "caution": "The crystal's structure or ground state is in some doubt; see the notes after the results.", "values": {"band_gap_eV": 0.42, "gap_type": "indirect", "least_direct_gap_eV": 0.69, "band_gap_with_spin_orbit_eV": null}, "structure": {"cell": {"a": 3.82, "c": 9.707}, "sites": [["Mn", "2g", 0, 0.5, 0.3731], ["Ge", "1a", 0, 0, 0], ["Te", "2g", 0, 0.5, 0.7846], ["F", "1c", 0.5, 0.5, 0.5], ["F", "1d", 0, 0, 0.5]], "relaxed_in": "r²SCAN", "starting_structure": "a calculated one from the Open Quantum Materials Database"}, "ground_state": {"method": "r²SCAN", "program": "dft", "energy_above_hull_meV_per_atom": 260, "band_gap_eV": 0.37, "band_gap_with_spin_orbit_eV": 0.2, "magnetic_order": "antiferromagnetic"}, "notes_on_the_results": {"notes": ["The remaining notes are on the crystal's structure and ground state.", "The ground state's band edges weren't searched for again with spin–orbit coupling, so its gap with that may be too wide."]}, "run_times": {"this_property": ["HSE06 single point with band energies, 2 runs (28 atoms, 3×3×3 k-mesh, bands at 6 k-points, spin-polarised): 55 to 69 s each on 32 vCPUs (AMD EPYC).", "PBEsol+U single point, 2 runs (28 atoms, 4 k-points, spin-polarised): 10 to 11 s each on 4 vCPUs.", "PBEsol+U search for the lowest filling of the orbitals (28 atoms, 4 k-points, spin-polarised, light settings): 46 s on 4 vCPUs (Intel Xeon).", "Together these used 71 vCPU-minutes."]}}